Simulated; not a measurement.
{"material": "amorphous Sn₆₃Hf₁₉Al₁₀In₈ oxide", "family": "amorphous oxide semiconductors", "design": {"base": "Sn", "second": "Al", "second_percent": 10, "third": "In", "third_percent": 8, "fourth": "Hf", "fourth_percent": 19}, "nominal_atomic_percent": {"Al": 3.44, "Hf": 6.53, "In": 2.75, "O": 65.64, "Sn": 21.65}, "method": "One cell of this glass, which learned potentials quenched from the melt and DFT then relaxed. One cell's values scatter about the glass's. Springs kept the hot anions from pairing. So fast a quench leaves more disorder than a real glass has, and the composition may really crystallise or unmix. VASP then calculated the cells in r²SCAN+rVV10 at one k-point, without spin. A cell counts as relaxed if no force is over 0.15 eV/Å. A learned potential proposes how the ions follow a strain or a field, and directions in which it slides are pinned. That can leave one cell's modulus a fifth too high. The moduli are Voigt's averages, an upper bound. Neighbours are counted within 1.32 times the cation's usual distance to its three nearest anions, and their means are over the cations. The mean bond length averages each kind of bond's median. The formation energy is from the elements' crystals and molecules, whose runs had their own cutoff and k-meshes, with no correction. The electrons' responses are plain r²SCAN's. ε∞ is from our DFT code, by perturbation theory on a 3×3×3 mesh, with the cells as VASP had relaxed them. The ions' part of κ is VASP's, with Born charges from a finite field at one k-point. The spectrum is VASP's, of independent electrons on a 3×3×3 mesh, with the empty bands raised by HSE06's shift. Tauc's line is fitted where α is 30,000 to 200,000 per cm, and no gap is given where it ends well below the cells' lowest transitions. The index is at 633 nm, from our DFT code's ε∞, with that spectrum's dispersion.", "check_against_measurements": {"summary": "Against measurements on dense films and bulk glasses of oxides and oxynitrides, this method's mean error, and its root-mean-square error in a change, were: density 1% low and 5% (45 cases); Young's modulus 18% low and 21% (29 cases); index 1% high and 3% (34 cases); dielectric constant κ 3% low and 37% (76 cases); Tauc gap 13% low and 23% (31 cases, and 1 with no value). Over amorphous materials of all sorts, they were 1% high and 2% for 50 bond lengths, and 1% high and 13% for 53 coordination numbers. No formation energy or thermal conductivity was compared. Those cases had ε∞ from VASP's finite field at one k-point, so the index and κ with our DFT code's ε∞ haven't been compared with measurements.", "properties": {"density": {"bar": "met", "least_change_taken_as_resolved": "12%"}, "Young's modulus": {"bar": "missed, with an error in a change of 21% (23% among films), against a bar of 11% and 64% for predicting no change", "least_change_taken_as_resolved": "26%"}, "refractive index": {"bar": "missed, with an error in a change of 4.1% among films, against a bar of 3.5% and 19% for predicting no change", "least_change_taken_as_resolved": "7%"}, "dielectric constant κ": {"bar": "missed, with an error in a change of 37% (45% among films), against a bar of 15% and 90% for predicting no change", "least_change_taken_as_resolved": "57%"}, "mean bond length": {"bar": "missed, with an error in a change of 2.7% among films, against a bar of 2% and 22% for predicting no change", "least_change_taken_as_resolved": "4%"}, "mean coordination number": {"bar": "missed, with an error in a change of 13% (15% among films), against a bar of 10% and 69% for predicting no change", "least_change_taken_as_resolved": "17%"}}}, "atoms_in_the_cell": {"Al": 4, "Hf": 6, "In": 2, "O": 65, "Sn": 22}, "density_g_per_cm3": 6.951, "youngs_modulus_gpa": 129.247, "mean_coordination": 5.853, "mean_bond_length_angstrom": 2.058, "formation_energy_ev_per_atom": -2.26, "static_dielectric_constant": 16.223, "refractive_index": 2.083, "tauc_gap_ev": 3.159, "bulk_modulus_gpa": 97.205, "shear_modulus_gpa": 50.55, "electronic_dielectric_constant": 4.184, "hse06_gap_between_levels_at_gamma_ev": 2.837, "failures": [], "structure_from_the_learned_potential": {"cubic_cell_side_angstrom": 10.683, "positions_angstrom": {"Al": [[3.401, 3.803, 6.95], [5.19, 3.382, 9.35], [8.104, 2.601, 4.609], [4.57, 8.365, 2.782]], "Hf": [[10.129, 6.549, 4.306], [3.142, 0.756, 8.283], [0.31, 0.398, 9.983], [2.431, 2.771, 0.755], [10.613, 0.885, 3.06], [7.929, 9.667, 3.434]], "In": [[9.912, 7.532, 0.45], [7.276, 6.408, 2.775]], "O": [[4.89, 4.841, 6.843], [3.059, 5.613, 5.079], [8.933, 5.304, 3.244], [2.348, 1.121, 6.416], [3.952, 5.078, 9.114], [6.622, 2.101, 9.548], [6.843, 3.59, 3.582], [6.48, 4.626, 9.092], [10.085, 9.124, 9.668], [2.989, 7.331, 2.549], [6.798, 5.153, 1.076], [9.976, 9.622, 3.685], [8.127, 8.202, 1.574], [4.394, 0.357, 9.96], [2.094, 9.098, 6.67], [1.334, 2.31, 4.132], [4.647, 7.567, 7.008], [8.283, 7.686, 4.243], [5.946, 9.681, 2.666], [6.67, 2.729, 5.9], [7.125, 9.054, 8.911], [3.589, 9.467, 1.689], [4.365, 4.37, 3.105], [1.612, 7.631, 10.36], [10.44, 0.642, 5.256], [5.063, 7.473, 9.842], [0.748, 10.489, 1.237], [6.183, 6.008, 4.576], [3.351, 1.593, 2.131], [10.116, 8.78, 6.985], [8.84, 0.341, 2.01], [7.992, 6.893, 9.934], [10.68, 1.499, 7.992], [3.841, 3.018, 5.391], [9.062, 1.068, 9.802], [0.23, 7.581, 2.241], [10.156, 5.732, 6.063], [6.19, 1.74, 1.751], [4.411, 8.219, 4.562], [9.479, 2.592, 3.438], [10.188, 6.782, 8.703], [4.927, 0.139, 7.355], [1.949, 6.619, 7.673], [7.205, 6.893, 7.197], [9.284, 2.872, 6.091], [1.787, 10.311, 3.767], [1.992, 1.668, 9.879], [9.813, 5.415, 0.612], [7.702, 0.862, 4.367], [1.183, 4.535, 9.49], [1.581, 3.823, 6.87], [3.995, 2.652, 8.221], [8.509, 3.218, 0.835], [6.936, 9.473, 5.414], [4.794, 0.589, 4.374], [4.487, 3.257, 0.3], [9.188, 4.057, 8.609], [6.594, 10.319, 0.27], [0.56, 2.498, 1.493], [2.427, 4.82, 1.179], [1.157, 7.68, 4.724], [0.705, 5.064, 3.352], [5.606, 7.285, 1.857], [1.743, 10.077, 8.975], [7.54, 0.683, 7.423]], "Sn": [[2.468, 5.88, 10.11], [6.208, 0.152, 8.933], [6.592, 8.145, 0.226], [1.69, 8.906, 2.171], [5.744, 3.682, 1.851], [5.462, 4.17, 5.0], [2.638, 5.474, 3.138], [8.627, 7.994, 8.167], [3.053, 1.371, 4.389], [5.463, 6.238, 8.32], [0.535, 9.521, 5.37], [6.146, 7.701, 5.61], [2.934, 7.413, 5.881], [0.266, 5.123, 7.791], [0.586, 2.213, 6.124], [1.003, 8.3, 8.406], [7.84, 1.35, 0.653], [8.759, 2.168, 7.976], [4.837, 0.293, 1.388], [8.176, 4.828, 10.23], [10.027, 4.038, 2.124], [6.213, 0.689, 5.762]]}}, "structure_relaxed_by_dft": {"cubic_cell_side_angstrom": 10.653, "positions_angstrom": {"Al": [[3.395, 3.787, 6.917], [5.161, 3.383, 9.301], [8.077, 2.59, 4.575], [4.554, 8.347, 2.787]], "Hf": [[10.108, 6.557, 4.3], [3.112, 0.732, 8.234], [0.295, 0.434, 9.97], [2.41, 2.813, 0.704], [10.58, 0.864, 3.035], [7.9, 9.623, 3.418]], "In": [[9.875, 7.512, 0.475], [7.243, 6.363, 2.76]], "O": [[4.889, 4.816, 6.826], [3.058, 5.6, 5.097], [8.915, 5.294, 3.246], [2.319, 1.11, 6.372], [3.982, 5.043, 9.101], [6.581, 2.095, 9.504], [6.831, 3.587, 3.553], [6.491, 4.593, 9.044], [10.018, 9.111, 9.649], [2.98, 7.313, 2.571], [6.754, 5.139, 1.048], [9.948, 9.567, 3.689], [8.099, 8.177, 1.586], [4.365, 0.324, 9.912], [2.123, 9.095, 6.679], [1.316, 2.313, 4.09], [4.677, 7.55, 7.002], [8.223, 7.655, 4.256], [5.924, 9.651, 2.63], [6.644, 2.706, 5.873], [7.048, 9.005, 8.851], [3.571, 9.43, 1.675], [4.35, 4.352, 3.102], [1.613, 7.641, 10.39], [10.406, 0.645, 5.225], [5.012, 7.421, 9.832], [0.741, 10.446, 1.235], [6.161, 5.976, 4.561], [3.313, 1.61, 2.1], [10.1, 8.769, 6.977], [8.816, 0.319, 1.994], [7.942, 6.88, 9.914], [10.633, 1.494, 7.954], [3.824, 3.0, 5.358], [9.018, 1.078, 9.773], [0.214, 7.542, 2.272], [10.172, 5.758, 6.075], [6.151, 1.727, 1.745], [4.424, 8.194, 4.561], [9.448, 2.567, 3.409], [10.172, 6.767, 8.715], [4.901, 0.13, 7.312], [1.993, 6.62, 7.726], [7.232, 6.854, 7.184], [9.237, 2.88, 6.054], [1.787, 10.274, 3.748], [1.982, 1.667, 9.821], [9.791, 5.4, 0.613], [7.666, 0.855, 4.326], [1.245, 4.534, 9.512], [1.582, 3.816, 6.86], [3.978, 2.628, 8.177], [8.464, 3.211, 0.836], [6.917, 9.452, 5.4], [4.768, 0.571, 4.333], [4.467, 3.226, 0.284], [9.201, 4.04, 8.6], [6.575, 10.286, 0.252], [0.54, 2.471, 1.438], [2.447, 4.843, 1.185], [1.177, 7.663, 4.743], [0.704, 5.05, 3.363], [5.573, 7.255, 1.856], [1.718, 10.053, 8.979], [7.529, 0.664, 7.393]], "Sn": [[2.533, 5.919, 10.088], [6.183, 0.154, 8.889], [6.544, 8.126, 0.241], [1.681, 8.86, 2.147], [5.714, 3.666, 1.835], [5.446, 4.152, 4.982], [2.634, 5.457, 3.154], [8.612, 7.993, 8.172], [3.034, 1.367, 4.346], [5.484, 6.214, 8.296], [0.558, 9.509, 5.373], [6.18, 7.662, 5.594], [2.963, 7.409, 5.889], [0.291, 5.108, 7.81], [0.57, 2.228, 6.084], [1.002, 8.287, 8.407], [7.803, 1.342, 0.659], [8.716, 2.171, 7.939], [4.788, 0.299, 1.357], [8.159, 4.814, 10.201], [10.0, 4.025, 2.119], [6.178, 0.678, 5.73]]}}, "run_times": ["r²SCAN response to a field in our DFT code, 4 runs (99 to 102 atoms): 32 to 37 s each on one H100."]}